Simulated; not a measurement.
{"formula": "LaPt3Ga6", "space_group": "P2_1/m", "property": "electric field gradients and quadrupole couplings", "method": {"name": "r²SCAN", "program": "dft", "known_error": "These runs use's own PAW data, which differ from the ground state's."}, "notes": ["The gradients are for atoms at rest. Vzz is the tensor's principal value of largest size. A coupling is the size of eQVzz/h, for the isotope's tabulated quadrupole moment Q (Stone, IAEA, INDC(NDS)-0833, 2021). A site's number counts its element's sites in the structure's order.", "Spin–orbit coupling is left out, which can move the gradients at and beside Pt. In our tests it moved some heavy elements' by next to nothing, and Bi's in Bi₂Se₃ by over half."], "caution": "Some of these results are doubtful; see the notes after them.", "structure": {"cell": {"a": 8.945, "b": 4.326, "c": 9.41, "beta": 92.53}, "sites": [["La", "2e", 0.0542, 0.25, 0.2977], ["Pt", "2e", 0.1784, 0.25, 0.9012], ["Pt", "2e", 0.4033, 0.25, 0.16], ["Pt", "2e", 0.7174, 0.25, 0.483], ["Ga", "2e", 0.1868, 0.25, 0.6236], ["Ga", "2e", 0.4285, 0.25, 0.4324], ["Ga", "2e", 0.463, 0.25, 0.9031], ["Ga", "2e", 0.6922, 0.25, 0.2097], ["Ga", "2e", 0.7034, 0.25, 0.7496], ["Ga", "2e", 0.8969, 0.25, 0.9643]], "relaxed_in": "r²SCAN", "starting_structure": "a calculated one from the Alexandria database"}, "values": {"sites": {"La": {"Vzz_1e21_V_per_m2": 5.12, "asymmetry": 0.37, "isotope": "139La", "quadrupole_coupling_size_MHz": 25.5, "highest_NQR_line_MHz": 5.39}, "Pt1": {"Vzz_1e21_V_per_m2": 7.2, "asymmetry": 0.23, "Vzz_axis": "at 59° to its shortest bond (to Ga)"}, "Pt2": {"Vzz_1e21_V_per_m2": 14.2, "asymmetry": 0.05, "Vzz_axis": "at 61° to its shortest bond (to Ga)"}, "Pt3": {"Vzz_1e21_V_per_m2": 6.1, "asymmetry": 0.86, "Vzz_axis": "towards a neighbouring Ga"}, "Ga1": {"Vzz_1e21_V_per_m2": 8.68, "asymmetry": 0.34, "isotope": "69Ga", "quadrupole_coupling_size_MHz": 35.9, "highest_NQR_line_MHz": 18.3}, "Ga2": {"Vzz_1e21_V_per_m2": -1.59, "asymmetry": 0.44, "isotope": "69Ga", "quadrupole_coupling_size_MHz": 6.59, "highest_NQR_line_MHz": 3.4}, "Ga3": {"Vzz_1e21_V_per_m2": 8.76, "asymmetry": 0.72, "isotope": "69Ga", "quadrupole_coupling_size_MHz": 36.2, "highest_NQR_line_MHz": 19.6}, "Ga4": {"Vzz_1e21_V_per_m2": -1.06, "asymmetry": 0.4, "isotope": "69Ga", "quadrupole_coupling_size_MHz": 4.39, "highest_NQR_line_MHz": 2.25}, "Ga5": {"Vzz_1e21_V_per_m2": 5.66, "asymmetry": 0.25, "isotope": "69Ga", "quadrupole_coupling_size_MHz": 23.4, "highest_NQR_line_MHz": 11.8}, "Ga6": {"Vzz_1e21_V_per_m2": 4.16, "asymmetry": 0.01, "isotope": "69Ga", "quadrupole_coupling_size_MHz": 17.2, "highest_NQR_line_MHz": 8.6}}}, "ground_state": {"method": "r²SCAN", "program": "dft", "energy_above_hull_meV_per_atom": 42, "magnetic_order": "none"}, "notes_on_the_results": {"notes": ["At Pt1, a coarser mesh of k-points changes the gradient by 9%.", "By Löwdin's projections in the DFT code, Pt1's d orbitals hold 8.97 electrons, and dxy + dx²−y² − (dxz + dyz)/2 − dz² is −0.07, with z along the axis of Vzz; Pt2's d orbitals hold 8.98 electrons, and dxy + dx²−y² − (dxz + dyz)/2 − dz² is −0.06, with z along the axis of Vzz; Pt3's d orbitals hold 8.96 electrons, and dxy + dx²−y² − (dxz + dyz)/2 − dz² is −0.05, with z along the axis of Vzz. These counts move charge from anions to cations, so they compare only between sites with like neighbours, and to about 0.03 electron. A positive imbalance makes Vzz more positive, but uneven p orbitals, which aren't counted, often outweigh it.", "The gradient at Pt1, Pt2 and Pt3 is what is left of large parts that cancel.", "At La, Ga1, Ga2, Ga3, Ga4, Ga5 and Ga6, a coarser mesh of k-points may change the gradient by up to a quarter, or by 0.04 × 10²¹ V/m² where it is small.", "We haven't compared a gradient at Pt1, Pt2 and Pt3 with measurement, so the known error doesn't cover it.", "Where the asymmetry is near 1, Vzz's sign and axis say little."]}, "run_times": {"this_property": ["r²SCAN single point with electric field gradients (20 atoms, 500 k-points): 35 s on 16 vCPUs (Intel Xeon).", "r²SCAN single point with electric field gradients on a coarser k-mesh as a check (20 atoms, 252 k-points): 1.9 min on 4 vCPUs (Intel Xeon).", "r²SCAN single point (20 atoms, 252 k-points): 73 s on 16 vCPUs (Intel Xeon).", "Together these used 36 vCPU-minutes."]}}